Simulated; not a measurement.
{"material": "amorphous SiO₂/largely crystalline HfO₂ with an oxide layer of Po, at 10.9×10¹⁴ cations/cm²", "family": "thinner and thicker dipole layers between amorphous silica and largely crystalline hafnia", "design": {"dopant": "Po", "codopant": null, "share": 50, "cations": 12}, "added_cations_1e14_per_cm2": {"Po": 10.88}, "method": "Learned potentials made this structure. NEP89 quenched the two films, and PET-MAD relaxed them, and then, with every mass set to 25 u, melted the middle of the stack at 5000 K, held it at 3200 K for 4.5 ps, cooled it to 1400 K in 9 ps and then to 100 K, and relaxed it. r²SCAN at 500 eV (PAW, Γ point, dipole correction) then relaxed it for up to 12 steps, towards 0.12 eV/Å. Atoms tagged 0 stayed where the potentials put them, and those tagged 2 moved as one body. The undoped stacks' and crystalline oxides' values were calculated beforehand in the DFT code, with the same PAW files. A threshold shift is the vacuum step of a blank, which is the same stack with a layer of HfO₂, less this stack's. The blank's layer has as many cations as this one. What HSE06 adds to the blank is taken from a blank with eight. No cell was tested for whether bonds still join the silica to the hafnia.", "check_against_measurements": "At this dose the method failed its check. With La, Al and Y, mean shifts from the blank were 0.37 V off, where predicting no shift gives 0.29, though the three came out in the measured order. From the stack with no layer, which wasn't the check's zero, they were 0.20 V off. The measured values were interpolated or scaled from other doses, and the other elements and quantities are unchecked at this one. No measured shift was compared for Po.", "limits": "There is no silicon channel, gate metal or fixed charge, and the layer was put at the interface by hand. The potentials have no explicit long-range electrostatics. PET-MAD's energies favour large dipoles more than r²SCAN's do, so it probably exaggerates differences between layers. The slab's free faces can set its gap. The melt's height is fixed by an assumed volume for each oxide, which the added thickness mostly repeats.", "note": "This is one small glass. Its step scatters from glass to glass by 0.6 to 1.2 V, depending on the layer, so only the mean of many is a prediction. A state's shares are as the DFT code divides it among the atoms, and another division would give other shares.", "zero_of_the_shifts": "The blank only adds HfO₂ to HfO₂, which should shift nothing, yet its vacuum step lies 0.41 ± 0.05 V from that of the stack with no layer, for an unknown cause. So the zero of these shifts is unsure by about that much, and those from the blank were mostly more negative than the measured ones.", "threshold_shift_of_all_cells_V": {"mean": -0.994, "standard_error": 0.062, "cells": 125, "mean_from_the_stack_with_no_layer": -0.578}, "r2SCAN": {"vacuum_step_hafnia_less_silica_eV": -0.382, "slab_gap_eV": 2.812, "highest_filled_state_shares": {"Si": 0.0, "O": 0.87, "Hf": 0.03, "Po": 0.1}, "lowest_empty_state_shares": {"Si": 0.04, "O": 0.44, "Hf": 0.0, "Po": 0.51}, "threshold_shift_V": -0.881, "largest_force_left_eV_per_angstrom": 1.072, "dopants": {"Po": {"effective_coordination_number": 3.98, "oxygen_bond_angstrom": 2.107, "share_of_its_oxygens_on_Si": 0.43, "share_of_its_oxygens_on_Hf": 0.5}}, "Si_O_Si_bridges": 38, "oxygens_on_one_Si": 20, "O_O_bonds": 0}, "structure_from_the_learned_potentials": {"cell_angstrom": [10.5, 10.5, 31.0], "elements": "Si Si O O Si O Si O Si Si O O O O O O Si O O Si O O Si O O O O O Si O O O O Si O O Si Si O O Si O Si Si O O Si Si O O O O O O Si O O O O O O O Si O O Si O Si Si O O Si O O O Hf Hf O Hf Hf O Hf Hf O O O O O O Hf O O O O O O O O O Hf Hf O O O Hf Hf O O O Hf O O O O Hf O Hf O O Hf Hf O Hf Hf Hf Hf O O O O O Hf O Hf O O O O O Hf O O O Hf O Po O O O Po O Po O O O Po Po O Po O Po Po O O O O O O Po O Po O O O Po O O O Po O", "tags": "101011110001111000100001101100000001100111100011101010011100011000010001112212221112122122111221222121121112122221211122121121211122221121211122111111111111111111111111111111111111", "positions_angstrom": [[0.39, 5.189, 11.937], [3.743, 7.962, 6.088], [1.113, 9.255, 12.38], [6.683, 7.696, 7.984], [10.275, 8.325, 12.236], [1.264, 7.778, 9.458], [6.178, 9.768, 11.861], [2.711, 5.622, 9.139], [7.82, 4.75, 7.142], [2.595, 2.684, 7.418], [5.491, 1.182, 6.255], [7.008, 6.342, 12.969], [5.602, 0.5, 12.762], [7.807, 2.187, 12.812], [6.094, 10.001, 10.282], [7.615, 5.301, 8.66], [2.109, 6.927, 8.398], [10.08, 1.79, 8.254], [6.208, 6.666, 10.442], [6.416, 6.373, 8.868], [4.412, 10.348, 8.217], [3.906, 3.559, 7.737], [4.159, 0.345, 6.68], [9.672, 8.616, 10.734], [4.753, 9.115, 17.114], [9.396, 4.462, 6.978], [4.523, 4.059, 10.234], [4.223, 1.321, 10.412], [6.806, 7.455, 6.372], [1.114, 6.364, 7.266], [6.284, 1.548, 8.751], [2.072, 2.208, 8.854], [2.573, 7.153, 5.236], [4.028, 4.717, 8.858], [5.128, 5.672, 8.205], [0.188, 1.905, 10.76], [10.473, 8.751, 9.318], [6.64, 1.864, 7.186], [7.368, 5.939, 6.116], [0.088, 6.732, 12.321], [8.101, 9.381, 13.967], [9.848, 8.764, 16.972], [1.585, 0.113, 13.223], [9.496, 8.738, 6.444], [3.752, 9.564, 5.788], [1.523, 3.654, 6.744], [6.257, 1.928, 13.284], [0.713, 1.361, 9.307], [4.416, 6.051, 12.412], [0.493, 5.216, 5.048], [3.916, 7.118, 19.548], [6.892, 3.44, 6.909], [1.943, 5.013, 12.267], [9.544, 8.254, 8.005], [1.056, 6.641, 5.674], [5.384, 8.413, 12.221], [0.683, 10.241, 9.238], [0.22, 1.026, 13.416], [3.296, 7.754, 7.653], [2.926, 1.389, 6.527], [8.011, 1.134, 6.788], [9.946, 4.013, 12.746], [5.813, 6.818, 12.021], [10.473, 7.84, 5.491], [5.292, 7.533, 5.756], [9.605, 1.288, 6.76], [10.063, 10.273, 6.378], [5.214, 0.559, 9.431], [0.107, 3.94, 6.04], [7.954, 8.522, 5.902], [10.096, 2.412, 5.652], [3.058, 4.314, 16.074], [5.992, 2.202, 22.236], [8.046, 0.347, 20.409], [1.991, 3.993, 24.134], [8.71, 0.492, 25.516], [10.204, 6.425, 16.461], [4.709, 7.498, 23.941], [3.464, 0.494, 25.526], [6.125, 2.244, 24.416], [8.569, 9.148, 22.239], [5.533, 7.84, 18.444], [4.779, 7.243, 21.643], [9.961, 3.996, 23.93], [8.966, 7.869, 20.117], [9.96, 0.495, 23.934], [4.76, 2.248, 25.892], [1.025, 3.775, 20.349], [4.71, 0.498, 23.938], [0.877, 5.744, 24.416], [2.647, 1.993, 18.728], [8.479, 0.156, 14.904], [0.598, 5.71, 22.338], [9.959, 7.496, 23.931], [1.99, 7.496, 24.136], [9.454, 8.556, 13.629], [10.008, 2.247, 25.89], [7.568, 9.245, 25.94], [7.567, 5.74, 25.945], [7.329, 2.377, 20.234], [6.125, 9.244, 24.418], [4.648, 4.185, 16.245], [5.071, 9.478, 19.845], [2.317, 2.245, 25.952], [10.175, 7.585, 21.811], [9.622, 0.414, 21.908], [3.023, 0.148, 20.658], [2.318, 9.245, 25.951], [1.339, 7.583, 20.578], [3.462, 7.494, 25.528], [7.239, 0.494, 24.124], [4.71, 4.002, 23.94], [1.99, 0.494, 24.138], [5.432, 1.428, 19.843], [0.877, 2.244, 24.42], [0.153, 0.764, 20.117], [3.944, 0.243, 18.538], [5.836, 5.755, 22.362], [10.009, 9.241, 25.89], [8.714, 7.491, 25.517], [9.945, 3.995, 21.735], [7.566, 2.242, 25.939], [4.8, 0.575, 21.546], [7.298, 8.978, 20.723], [0.876, 9.244, 24.419], [1.137, 9.421, 16.322], [7.24, 3.994, 24.126], [5.732, 9.198, 22.215], [2.296, 9.843, 17.781], [2.109, 10.062, 14.666], [7.236, 7.492, 24.132], [3.462, 3.994, 25.527], [10.008, 5.742, 25.887], [8.713, 3.992, 25.515], [8.839, 5.746, 21.436], [3.481, 5.547, 21.481], [4.759, 5.745, 25.902], [3.504, 2.445, 21.695], [2.316, 5.745, 25.947], [4.919, 3.978, 21.788], [7.277, 9.082, 18.511], [0.564, 9.37, 22.33], [4.761, 9.247, 25.897], [6.122, 5.742, 24.424], [7.819, 1.64, 18.116], [4.86, 9.598, 15.13], [8.659, 2.336, 21.858], [2.716, 0.933, 12.49], [7.685, 9.683, 12.418], [8.275, 5.799, 19.461], [10.092, 5.966, 18.411], [1.836, 1.857, 20.602], [2.846, 5.183, 14.743], [2.256, 2.879, 15.937], [6.818, 8.763, 14.806], [2.187, 5.963, 19.849], [3.517, 2.806, 11.599], [6.161, 4.042, 20.252], [9.472, 1.929, 14.71], [10.349, 4.382, 16.053], [6.646, 5.99, 15.218], [2.815, 6.722, 13.49], [4.69, 1.158, 16.924], [5.231, 3.054, 12.73], [1.265, 7.476, 15.778], [2.253, 4.888, 17.398], [8.544, 6.586, 15.491], [8.854, 3.771, 19.801], [9.086, 3.196, 11.062], [0.641, 2.124, 22.322], [0.836, 3.176, 17.408], [4.219, 7.689, 14.834], [6.186, 1.696, 14.899], [6.343, 6.448, 17.371], [6.073, 2.717, 16.713], [0.027, 1.154, 16.408], [7.282, 4.058, 15.462], [10.309, 4.792, 10.452], [8.91, 10.331, 18.261], [6.327, 7.212, 20.337]]}, "structure_after_r2SCAN": {"cell_angstrom": [10.5, 10.5, 31.0], "elements": "Si Si O O Si O Si O Si Si O O O O O O Si O O Si O O Si O O O O O Si O O O O Si O O Si Si O O Si O Si Si O O Si Si O O O O O O Si O O O O O O O Si O O Si O Si Si O O Si O O O Hf Hf O Hf Hf O Hf Hf O O O O O O Hf O O O O O O O O O Hf Hf O O O Hf Hf O O O Hf O O O O Hf O Hf O O Hf Hf O Hf Hf Hf Hf O O O O O Hf O Hf O O O O O Hf O O O Hf O Po O O O Po O Po O O O Po Po O Po O Po Po O O O O O O Po O Po O O O Po O O O Po O", "tags": "101011110001111000100001101100000001100111100011101010011100011000010001112212221112122122111221222121121112122221211122121121211122221121211122111111111111111111111111111111111111", "positions_angstrom": [[0.454, 5.129, 11.724], [3.743, 7.962, 6.088], [1.225, 9.215, 12.187], [6.683, 7.696, 7.984], [10.414, 8.257, 12.135], [1.275, 7.794, 9.442], [6.329, 9.714, 11.854], [2.714, 5.624, 9.131], [7.82, 4.75, 7.142], [2.595, 2.684, 7.418], [5.491, 1.182, 6.255], [7.104, 6.147, 12.901], [5.707, 0.457, 12.681], [7.919, 2.156, 12.662], [6.171, 9.962, 10.272], [7.615, 5.301, 8.66], [2.109, 6.927, 8.398], [10.08, 1.79, 8.254], [6.315, 6.74, 10.411], [6.416, 6.373, 8.868], [4.412, 10.348, 8.217], [3.906, 3.559, 7.737], [4.159, 0.345, 6.68], [9.67, 8.586, 10.703], [4.959, 8.317, 16.903], [9.396, 4.462, 6.978], [4.517, 4.007, 10.203], [4.251, 1.277, 10.413], [6.806, 7.455, 6.372], [1.114, 6.364, 7.266], [6.284, 1.548, 8.751], [2.072, 2.208, 8.854], [2.573, 7.153, 5.236], [4.028, 4.717, 8.858], [5.128, 5.672, 8.205], [0.15, 1.905, 10.749], [10.479, 8.754, 9.302], [6.64, 1.864, 7.186], [7.368, 5.939, 6.116], [0.265, 6.678, 12.153], [8.313, 9.252, 13.98], [10.21, 8.258, 16.926], [1.723, -0.023, 13.157], [9.496, 8.738, 6.444], [3.752, 9.564, 5.788], [1.523, 3.654, 6.744], [6.406, 1.841, 13.221], [0.714, 1.365, 9.31], [4.496, 5.995, 12.112], [0.493, 5.216, 5.048], [4.226, 6.31, 19.303], [6.892, 3.44, 6.909], [1.996, 4.851, 11.98], [9.544, 8.254, 8.005], [1.056, 6.641, 5.674], [5.581, 8.352, 12.3], [0.674, 10.246, 9.223], [0.379, 0.882, 13.42], [3.296, 7.754, 7.653], [2.926, 1.389, 6.527], [8.011, 1.134, 6.788], [9.967, 4.042, 12.61], [5.948, 6.73, 12.002], [10.473, 7.84, 5.491], [5.292, 7.533, 5.756], [9.605, 1.288, 6.76], [10.063, 10.273, 6.378], [5.246, 0.52, 9.441], [0.107, 3.94, 6.04], [7.954, 8.522, 5.902], [10.096, 2.412, 5.652], [3.529, 3.995, 15.707], [6.266, 1.373, 21.881], [8.005, -0.423, 20.192], [2.291, 3.114, 23.775], [9.011, -0.387, 25.157], [10.739, 5.523, 16.237], [5.009, 6.619, 23.582], [3.764, -0.385, 25.167], [6.425, 1.365, 24.056], [8.864, 8.31, 21.927], [5.78, 7.072, 18.219], [5.095, 6.344, 21.356], [10.262, 3.117, 23.571], [9.265, 6.974, 19.826], [10.26, -0.384, 23.575], [5.06, 1.368, 25.533], [1.387, 3.008, 20.026], [5.01, -0.381, 23.579], [1.178, 4.865, 24.057], [3.166, 1.366, 18.31], [8.74, -0.069, 15.006], [0.931, 4.864, 21.969], [10.259, 6.616, 23.572], [2.29, 6.617, 23.777], [9.645, 8.423, 13.567], [10.308, 1.368, 25.531], [7.868, 8.366, 25.581], [7.867, 4.861, 25.586], [7.564, 1.616, 19.985], [6.425, 8.365, 24.059], [5.116, 4.01, 15.908], [5.505, 8.688, 19.509], [2.617, 1.365, 25.592], [10.496, 6.742, 21.466], [9.83, -0.433, 21.538], [3.425, -0.759, 20.291], [2.618, 8.366, 25.591], [1.605, 6.716, 20.187], [3.762, 6.615, 25.169], [7.54, -0.385, 23.765], [5.01, 3.123, 23.581], [2.29, -0.385, 23.779], [5.605, 0.672, 19.509], [1.177, 1.365, 24.06], [-0.044, -0.536, 19.488], [4.346, -0.516, 18.273], [6.133, 4.845, 22.011], [10.309, 8.361, 25.531], [9.014, 6.612, 25.158], [10.296, 3.125, 21.39], [7.866, 1.363, 25.58], [5.116, -0.308, 21.219], [7.614, 8.126, 20.407], [1.176, 8.364, 24.06], [1.432, 8.786, 16.094], [7.54, 3.115, 23.766], [6.016, 8.294, 21.878], [2.588, 9.267, 17.505], [2.244, 9.686, 14.492], [7.536, 6.613, 23.773], [3.762, 3.115, 25.168], [10.309, 4.862, 25.528], [9.013, 3.112, 25.156], [9.111, 4.888, 21.166], [3.745, 4.7, 21.207], [5.06, 4.866, 25.543], [3.71, 1.586, 21.326], [2.617, 4.866, 25.588], [5.114, 3.09, 21.455], [7.667, 8.205, 18.25], [0.864, 8.532, 21.95], [5.062, 8.368, 25.537], [6.423, 4.863, 24.064], [7.782, 1.25, 17.875], [5.14, 9.094, 15.03], [8.948, 1.486, 21.547], [2.849, 0.894, 12.539], [7.826, 9.674, 12.471], [8.584, 4.97, 19.211], [10.433, 5.147, 18.131], [2.11, 0.94, 20.194], [3.148, 4.623, 14.248], [2.974, 2.409, 15.7], [7.111, 8.498, 14.816], [2.478, 5.088, 19.583], [3.616, 2.751, 11.651], [6.345, 3.237, 19.885], [9.693, 1.796, 14.763], [10.862, 3.588, 15.684], [7.146, 5.2, 15.178], [2.985, 6.416, 13.387], [5.274, 0.22, 16.607], [5.373, 3.004, 12.756], [1.597, 6.892, 15.484], [2.581, 4.621, 16.92], [9.05, 5.879, 15.36], [9.169, 2.955, 19.558], [9.077, 3.193, 10.988], [0.884, 1.244, 21.952], [1.56, 2.458, 17.161], [4.491, 7.154, 14.643], [6.498, 1.59, 14.807], [6.74, 5.858, 17.0], [6.284, 2.152, 16.801], [0.398, 0.906, 16.264], [7.899, 3.426, 16.097], [10.285, 4.747, 10.276], [9.111, 9.62, 17.895], [6.646, 6.341, 20.013]]}, "run_times": ["melt and quench of 2 cells with the learned potential PET-MAD, 64 runs (180 atoms): 2,282 to 5,614 s each on 4 vCPUs (AMD EPYC, Intel Xeon).", "r²SCAN relaxation, 125 runs (180 atoms): 620 to 2,383 s each on 16 vCPUs (AMD EPYC, Intel Xeon).", "HSE06 single point, 4 runs (180 atoms): 995 to 1,113 s each on 16 vCPUs (AMD EPYC)."]}